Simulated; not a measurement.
{"material": "amorphous Nb₀.₉Dy₀.₁O₁.₇₅N₀.₄₄ on 4H-SiC", "family": "amorphous insulators on GaN and silicon carbide", "design": {"channel": "4H-SiC", "host": "Nb", "guest": "Dy", "share": 0.1, "nitrogen": 0.2}, "what": "one cell of amorphous Nb₀.₉Dy₀.₁O₁.₇₅N₀.₄₄", "formula": "Dy3Nb29N14O56", "method": "Quenched from the melt with the learned potential PET-MAD, which also gave the vibrations, and relaxed with its cell in r²SCAN (our DFT code). The gap with vibrations is from one snapshot, so its difference from the gap at rest is noisy. A gap is at Γ. It passes over one filled level for every 20 anions, and up to as many empty ones that are spread over fewer than ten atoms. The optical permittivity is from r²SCAN in VASP.", "check_against_measurements": {"summary": "Barriers for holes were compared with 18 photoemission values from three groups, mostly of simple oxides on GaN. A change of insulator within one group's values was 0.63 eV off, against 1.03 eV for predicting no change, but among the metal oxides alone it was hardly better than predicting no change. Barriers for electrons failed the same check (1.6 eV off, no better than no change), and oxynitrides, the interface's own dipole and the other properties are unchecked.", "properties": {"barrier for holes": {"bar": "missed, with an error in a change of 0.63 eV, where 0.5 was allowed and predicting no change gives 1.03", "least_change_taken_as_resolved": "0.65 eV"}}, "failed": {"barrier for electrons": "an error in a change of 1.63 eV, against a bar of 0.50 and 1.60 for predicting no change"}}, "known_limit": "Against 12 measured cases on GaN and SiC, ten of this method's conduction edges were within about 0.8 eV, as often high as low. MgO's was about 3 eV too low, and that of an oxide of Al and Ti 1.5 eV too high. So a change in the barrier for electrons between insulators was no better than predicting none. Where our DFT code holds a lanthanide's 4f shell in the core, it uses pslibrary's PAW files with an added f projector. That projector was set by agreement with VASP, so a repeat in VASP isn't wholly independent.", "caveats": ["The learned potential treated Dy as Y. DFT has Dy with its 4f shell in the core, so the edges leave out any 4f levels.", "By our own rule, a cell is partly crystallised if its cations' strongest Bragg peak is over half a perfect crystal's. Glassy ones have 0.15 to 0.4 of it, and some lie between.", "The hybrid's gaps of these glasses can miss those of real films by about 2 eV either way. Silica's is 9.9 eV against a measured 8.9 (Afanas'ev and Stesmans, 2000), and MgO's barriers on GaN are 2.3 eV for holes and 0.1 for electrons, against a measured 1.2 and 2.8 (Supardan and colleagues, 2019)."], "quench_ps": 14.7, "partly_crystallised": false, "gap_ev": {"r2scan": 2.879, "hse06": 3.721, "dielectric_dependent_pbe0": 4.292, "dielectric_dependent_pbe0_with_vibrations": 4.053}, "cations": {"Dy": {"anions_around": 7.0, "median_bond_angstrom": 2.32}, "Nb": {"anions_around": 5.241, "median_bond_angstrom": 1.966}}, "largest_force_left_ev_angstrom": 0.027, "structure_from_learned_potential": {"lattice_angstrom": [[12.273, 0.0, 0.0], [0.0, 12.273, 0.0], [0.0, 0.0, 12.273]], "sites_fractional": [["Dy", 0.1154, 0.1842, 0.5164], ["Nb", 0.4205, 0.9622, 0.8987], ["O", 0.4829, 0.3482, 0.858], ["O", 0.3642, 0.5783, 0.284], ["Nb", 0.2926, 0.2381, 0.3263], ["O", 0.5912, 0.11, 0.5015], ["O", 0.8336, 0.1103, 0.0844], ["Nb", 0.3051, 0.6315, 0.6953], ["O", 0.902, 0.2028, 0.3806], ["O", 0.3729, 0.3415, 0.2036], ["Dy", 0.9528, 0.1424, 0.9591], ["N", 0.9819, 0.4628, 0.7475], ["O", 0.4752, 0.7055, 0.6984], ["Nb", 0.396, 0.4985, 0.8936], ["Nb", 0.2745, 0.5242, 0.4036], ["Nb", 0.7176, 0.4346, 0.2867], ["O", 0.5884, 0.9697, 0.929], ["O", 0.9043, 0.701, 0.082], ["O", 0.7872, 0.087, 0.8769], ["N", 0.3252, 0.5537, 0.5445], ["Nb", 0.89, 0.3928, 0.858], ["O", 0.0306, 0.0308, 0.8419], ["O", 0.968, 0.3229, 0.9692], ["O", 0.6713, 0.8156, 0.7672], ["N", 0.5845, 0.8266, 0.5496], ["O", 0.5718, 0.4615, 0.2468], ["O", 0.3466, 0.0095, 0.0229], ["N", 0.7969, 0.506, 0.1798], ["Nb", 0.3408, 0.3917, 0.5872], ["O", 0.8935, 0.2404, 0.7849], ["Nb", 0.3666, 0.2464, 0.8386], ["Nb", 0.8651, 0.0564, 0.4483], ["N", 0.7503, 0.9488, 0.4914], ["Nb", 0.4249, 0.4757, 0.1843], ["Nb", 0.5801, 0.9595, 0.4432], ["O", 0.4736, 0.7986, 0.9081], ["O", 0.4633, 0.938, 0.7315], ["O", 0.806, 0.725, 0.5681], ["N", 0.0476, 0.4625, 0.1592], ["Nb", 0.1718, 0.0514, 0.8013], ["Nb", 0.5624, 0.7086, 0.8279], ["O", 0.7315, 0.2872, 0.2181], ["O", 0.7427, 0.3978, 0.8485], ["O", 0.5424, 0.5564, 0.8467], ["Nb", 0.1648, 0.4241, 0.0427], ["O", 0.5036, 0.3449, 0.5741], ["N", 0.2308, 0.1628, 0.8974], ["O", 0.3459, 0.2591, 0.6946], ["O", 0.7744, 0.4031, 0.5968], ["O", 0.5798, 0.9364, 0.3061], ["Nb", 0.8337, 0.1738, 0.2158], ["O", 0.2784, 0.9392, 0.8312], ["Nb", 0.5595, 0.2512, 0.4634], ["Nb", 0.8494, 0.3077, 0.5022], ["O", 0.4684, 0.2304, 0.3531], ["O", 0.0942, 0.0645, 0.0627], ["Nb", 0.2268, 0.1217, 0.0626], ["O", 0.1842, 0.2767, 0.0774], ["N", 0.8877, 0.5397, 0.9492], ["Nb", 0.8464, 0.7043, 0.936], ["O", 0.966, 0.252, 0.1863], ["O", 0.1889, 0.3631, 0.6001], ["O", 0.8879, 0.4021, 0.3633], ["O", 0.1128, 0.5302, 0.9375], ["O", 0.3878, 0.481, 0.7189], ["O", 0.2863, 0.3823, 0.9141], ["O", 0.9301, 0.5488, 0.552], ["Nb", 0.4326, 0.8519, 0.6176], ["Nb", 0.051, 0.5829, 0.8061], ["Nb", 0.7197, 0.9489, 0.8642], ["O", 0.6573, 0.2308, 0.7208], ["O", 0.7475, 0.9898, 0.7066], ["N", 0.8259, 0.1643, 0.5684], ["O", 0.2816, 0.1348, 0.2092], ["O", 0.4427, 0.1136, 0.857], ["N", 0.3127, 0.6215, 0.8519], ["N", 0.1163, 0.5074, 0.425], ["O", 0.2777, 0.1566, 0.4485], ["O", 0.6999, 0.68, 0.9211], ["O", 0.4587, 0.511, 0.0384], ["Nb", 0.0198, 0.3615, 0.2816], ["Nb", 0.9192, 0.5452, 0.1006], ["Dy", 0.6102, 0.4142, 0.7337], ["O", 0.4259, 0.9442, 0.4955], ["N", 0.1399, 0.2862, 0.3382], ["O", 0.9944, 0.3306, 0.549], ["O", 0.6721, 0.5736, 0.6634], ["O", 0.8137, 0.0436, 0.2988], ["N", 0.1459, 0.5919, 0.6793], ["O", 0.1679, 0.1003, 0.6619], ["Nb", 0.7235, 0.8482, 0.6063], ["Nb", 0.7737, 0.5693, 0.5538], ["N", 0.3272, 0.3834, 0.4243], ["O", 0.8213, 0.8654, 0.9387], ["Nb", 0.7796, 0.155, 0.7244], ["O", 0.9503, 0.7062, 0.8188], ["Nb", 0.0698, 0.4825, 0.5694], ["O", 0.2957, 0.7773, 0.6316], ["O", 0.2659, 0.5019, 0.1094], ["O", 0.7168, 0.5379, 0.4158], ["O", 0.0062, 0.0315, 0.4814], ["O", 0.6918, 0.3146, 0.4187]]}, "structure_after_r2scan": {"lattice_angstrom": [[11.902, 0.165, -0.108], [0.165, 12.195, -0.478], [-0.108, -0.478, 12.513]], "sites_fractional": [["Dy", 0.1042, 0.1709, 0.4996], ["Nb", 0.4274, 0.9627, 0.8801], ["O", 0.4823, 0.3557, 0.8537], ["O", 0.3475, 0.5714, 0.2955], ["Nb", 0.2904, 0.2245, 0.3221], ["O", 0.5916, 0.0948, 0.4788], ["O", 0.8458, 0.1122, 0.089], ["Nb", 0.3108, 0.6365, 0.687], ["O", 0.9081, 0.1984, 0.3866], ["O", 0.3651, 0.3421, 0.2068], ["Dy", 0.9569, 0.1519, 0.9582], ["N", 0.0108, 0.4715, 0.7598], ["O", 0.4686, 0.7036, 0.6938], ["Nb", 0.3874, 0.4963, 0.8944], ["Nb", 0.27, 0.5089, 0.4099], ["Nb", 0.7089, 0.4409, 0.2939], ["O", 0.5979, 0.978, 0.9203], ["O", 0.9007, 0.723, 0.1047], ["O", 0.7936, 0.0971, 0.8758], ["N", 0.3261, 0.5488, 0.5457], ["Nb", 0.9139, 0.4134, 0.8643], ["O", 0.0234, 0.0357, 0.827], ["O", 0.9904, 0.3332, 0.9743], ["O", 0.6815, 0.8224, 0.7605], ["N", 0.5867, 0.8133, 0.5473], ["O", 0.5591, 0.465, 0.25], ["O", 0.3544, 0.0104, 0.0055], ["N", 0.7813, 0.5294, 0.2063], ["Nb", 0.3459, 0.3833, 0.5905], ["O", 0.9045, 0.2501, 0.7943], ["Nb", 0.3649, 0.2455, 0.8315], ["Nb", 0.8553, 0.0501, 0.4405], ["N", 0.7534, 0.9349, 0.4844], ["Nb", 0.409, 0.4754, 0.1833], ["Nb", 0.5784, 0.9339, 0.4355], ["O", 0.4856, 0.8052, 0.8873], ["O", 0.4684, 0.9437, 0.7177], ["O", 0.8126, 0.7191, 0.5789], ["N", 0.0356, 0.4741, 0.179], ["Nb", 0.1664, 0.053, 0.7833], ["Nb", 0.5814, 0.7013, 0.8141], ["O", 0.7284, 0.2973, 0.2119], ["O", 0.7666, 0.4243, 0.8285], ["O", 0.5357, 0.5651, 0.8546], ["Nb", 0.1371, 0.42, 0.055], ["O", 0.51, 0.33, 0.5746], ["N", 0.2283, 0.1642, 0.8839], ["O", 0.3486, 0.2541, 0.6884], ["O", 0.7547, 0.4046, 0.5984], ["O", 0.5774, 0.8832, 0.305], ["Nb", 0.834, 0.1807, 0.22], ["O", 0.2792, 0.9398, 0.8121], ["Nb", 0.5586, 0.2375, 0.4519], ["Nb", 0.8455, 0.3049, 0.506], ["O", 0.4681, 0.2171, 0.3372], ["O", 0.098, 0.0613, 0.0449], ["Nb", 0.2315, 0.1213, 0.0502], ["O", 0.1888, 0.2754, 0.0738], ["N", 0.8786, 0.5448, 0.9831], ["Nb", 0.8629, 0.713, 0.9555], ["O", 0.9615, 0.266, 0.2017], ["O", 0.1893, 0.3681, 0.6086], ["O", 0.8754, 0.4025, 0.3752], ["O", 0.1035, 0.5249, 0.9543], ["O", 0.3983, 0.4835, 0.7147], ["O", 0.2832, 0.3824, 0.9073], ["O", 0.9186, 0.5354, 0.5661], ["Nb", 0.4307, 0.8476, 0.6075], ["Nb", 0.0983, 0.5922, 0.8179], ["Nb", 0.733, 0.953, 0.8595], ["O", 0.6661, 0.2349, 0.7319], ["O", 0.7631, 0.991, 0.7047], ["N", 0.8247, 0.1634, 0.5678], ["O", 0.2832, 0.1251, 0.1953], ["O", 0.4508, 0.1191, 0.8539], ["N", 0.2766, 0.6088, 0.8397], ["N", 0.1058, 0.4931, 0.4285], ["O", 0.272, 0.1396, 0.4327], ["O", 0.716, 0.688, 0.9081], ["O", 0.4419, 0.5128, 0.0377], ["Nb", 0.019, 0.3826, 0.3021], ["Nb", 0.906, 0.5683, 0.1301], ["Dy", 0.6101, 0.416, 0.7351], ["O", 0.4204, 0.9305, 0.4875], ["N", 0.1386, 0.2831, 0.3344], ["O", 0.9933, 0.3273, 0.5538], ["O", 0.6636, 0.5903, 0.6852], ["O", 0.7929, 0.0543, 0.2979], ["N", 0.142, 0.6086, 0.6669], ["O", 0.1567, 0.1013, 0.6487], ["Nb", 0.7291, 0.8497, 0.6041], ["Nb", 0.7616, 0.5681, 0.5677], ["N", 0.3287, 0.3677, 0.4328], ["O", 0.8334, 0.8726, 0.9408], ["Nb", 0.7935, 0.1585, 0.7272], ["O", 0.9878, 0.7048, 0.8619], ["Nb", 0.0705, 0.4854, 0.5809], ["O", 0.2903, 0.7771, 0.6224], ["O", 0.2517, 0.4967, 0.1149], ["O", 0.6961, 0.5393, 0.4339], ["O", 0.0025, 0.0175, 0.459], ["O", 0.6894, 0.3029, 0.4132]]}, "run_times": ["r²SCAN and HSE06 on the channel's crystal in our DFT code (8 atoms): 8 s on 16 vCPUs (Intel Xeon).", "melt, quench and vibrations of the glass with PET-MAD, 6 runs (102 atoms): 1,479 to 1,631 s each on 4 vCPUs (AMD EPYC).", "r²SCAN relaxation of the glass in our DFT code, 6 runs (102 atoms): 227 to 1,073 s each on 16 vCPUs (AMD EPYC, Intel Xeon).", "levels of the glass in our DFT code, once with HSE06 and twice with dielectric-dependent PBE0, 6 runs (102 atoms): 293 to 530 s each on 16 vCPUs (AMD EPYC, Intel Xeon).", "melt and quench of the insulator on the channel with PET-MAD, 10 runs (274 atoms): 668 to 3,452 s each on 16 vCPUs (AMD EPYC, Intel Xeon).", "r²SCAN relaxation of the stack in our DFT code, 10 runs (370 atoms): 207 to 444 s each on 16 vCPUs (AMD EPYC, Intel Xeon)."]}